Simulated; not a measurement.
{"formula": "ScMn3Ni8", "space_group": "P3m1", "property": "plasma frequency and Fermi velocity", "method": {"name": "r²SCAN", "program": "The DFT code and BoltzTraP2 26.3.1", "known_error": "In our tests on 28 metals, its plasma frequencies missed the measured ones by 13% in the median and were mostly too high, most of all in the magnets Fe and FeSn, at 1.7 and 2.6 times the measured."}, "notes": ["BoltzTraP2 interpolated the bands from 423 irreducible k-points. The sums over the Fermi surface are at 300 K, without spin–orbit coupling. The plasma frequency is Drude's, unscreened. All electrons are taken to have one mean free path λ, which isn't calculated. Correlations that make electrons heavier are left out.", "These are the figures of the magnetic order that is given, and can change much with that order.", "The remaining notes are on the crystal's structure and ground state.", "r²SCAN can give a metal moments that are too large, or that the real one lacks, and can choose the wrong order."], "structure": {"cell": {"a": 4.721, "c": 7.689}, "sites": [["Sc", "1a", 0, 0, 0], ["Mn", "1a", 0, 0, 0.3795], ["Mn", "1b", "1/3", "2/3", 0.4965], ["Mn", "1b", "1/3", "2/3", 0.8557], ["Ni", "1c", "2/3", "1/3", 0.4312], ["Ni", "1c", "2/3", "1/3", 0.9322], ["Ni", "3d", 0.4969, 0.5031, 0.1865], ["Ni", "3d", 0.8353, 0.1647, 0.6795]], "relaxed_in": "r²SCAN", "starting_structure": "a calculated one from the Alexandria database"}, "values": {"plasma_frequency_eV": 3.19, "rms_fermi_velocity_1e5_m_per_s": 2.15, "resistivity_times_mean_free_path_1e-16_ohm_m2": 15.0, "lowest_plasma_frequency_eV": 2.73, "highest_plasma_frequency_eV": 3.4, "resistivity_times_mean_free_path_along_best_axis_1e-16_ohm_m2": 14.3, "resistivity_times_mean_free_path_along_worst_axis_1e-16_ohm_m2": 16.7, "spin_polarisation_of_current_percent": 66}, "ground_state": {"method": "r²SCAN", "program": "dft", "energy_above_hull_meV_per_atom": 48, "magnetic_order": "ferromagnetic"}, "notes_on_the_results": {"notes": ["The plasma frequency is 3.40 eV in the ab plane and 2.73 along c, with a root mean square of 3.19.", "The resistivity times λ is 14.3 × 10⁻¹⁶ Ω m² in the ab plane and 16.7 along c, with a harmonic mean of 15.0.", "The mean plasma frequency is 2.91 eV for the majority spin and 1.32 eV for the minority spin, which add in squares. In these sums the two spins have 0.18 and 0.86 states per eV and atom, with root-mean-square velocities of 4.66 and 0.98 × 10⁵ m/s. With one relaxation time, the current's spin polarisation is 66%, in favour of the majority spin."]}, "run_times": {"this_property": ["r²SCAN single point with band energies, 6 runs (12 atoms, 864 k-points, spin-polarised): from 25 s (bands at 173 k-points) to 99 s (bands at 320 k-points) on 16 vCPUs, summing to 5.3 min.", "BoltzTraP2, band interpolation and Boltzmann transport, 3 runs (12 atoms): from 9 s (17 bands, 72 irreducible k-points) to 15 s (18 bands, 423 irreducible k-points) on 4 vCPUs (Intel Xeon), summing to 34 s.", "Together these used 88 vCPU-minutes."]}}